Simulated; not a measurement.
{"formula": "Rb2CuCr4O14·2H2O", "space_group": "P-1", "property": "magnetic ground state among collinear orders", "method": {"name": "r²SCAN", "program": "dft", "known_error": "On insulators without a U in our tests, it told rightly whether a magnet has a net moment or is an antiferromagnet in 124 of 135, missed measured ordered moments by 0.4 μB on average, and gave an order to 9 of 22 that really have none. Its competing phases and elements may have used one too. Put on one zero, their energies agreed within 0.13 meV per atom in nine of ten, but about one magnetic run in fifty ended in another state."}, "notes": ["The moments are spins alone, and a site's is that within a sphere whose radius is about 0.4 of its atom's shortest bond.", "A label such as O4 counts that element's sites, in the structure's order."], "caution": "Some of these results are doubtful; see the notes after them.", "values": {"magnetic_order": "ferromagnetic", "kind_of_order_is_decided_in_this_method": false, "net_moment_μB_per_formula_unit": 1.0, "magnetisation_T": 0.031, "site_moments_μB": {"Cu": 0.71, "O4": 0.03, "O5": 0.04}, "list_of_orders": [{"order": "spins opposed in all of the Cu–Cu pairs at 7.46 Å, none at 7.52 Å and all at 7.74 Å", "energy_meV_per_magnetic_atom": -0.2}, {"order": "spins opposed in all of the Cu–Cu pairs at 7.46 Å, none at 7.52 Å and none at 7.74 Å", "energy_meV_per_magnetic_atom": -0.2}, {"order": "spins opposed in all of the Cu–Cu pairs at 7.46 Å, all at 7.52 Å and all at 7.74 Å", "energy_meV_per_magnetic_atom": -0.1}, {"order": "spins opposed in all of the Cu–Cu pairs at 7.46 Å, all at 7.52 Å and none at 7.74 Å", "energy_meV_per_magnetic_atom": -0.1}, {"order": "parallel spins", "energy_meV_per_magnetic_atom": 0}]}, "structure": {"cell": {"a": 7.756, "b": 7.738, "c": 7.464, "alpha": 92.36, "beta": 89.78, "gamma": 121.93}, "sites": [["Rb", "2i", 0.21, 0.7208, 0.6772], ["Cu", "1a", 0, 0, 0], ["Cr", "2i", 0.3138, 0.5672, 0.1604], ["Cr", "2i", 0.2714, 0.226, 0.6278], ["O", "2i", 0.1494, 0.3426, 0.0793], ["O", "2i", 0.1311, 0.2987, 0.5496], ["O", "2i", 0.2074, 0.6409, 0.3011], ["O", "2i", 0.2215, 1.0014, 0.1202], ["O", "2i", 0.1548, 0.0589, 0.7831], ["O", "2i", 0.4143, 0.7278, 1.0035], ["O", "2i", 0.3362, 0.121, 0.4731], ["O", "2i", 0.5118, 0.5612, 0.2744], ["H", "2i", 0.2361, 0.0306, 0.2503], ["H", "2i", 0.3536, 0.1017, 0.0699]], "relaxed_in": "r²SCAN", "starting_structure": "a measured one from the Crystallography Open Database"}, "ground_state": {"method": "r²SCAN", "program": "dft", "energy_above_hull_meV_per_atom": 0}, "notes_on_the_results": {"notes": ["By their coarse meshes of k-points, the list's energies can be several meV off.", "The crystal's relaxation moved far from the starting structure.", "Its cell's a ends 7% longer than in the measured structure from which it began, which is beyond the usual error.", "The magnetic order is undecided, since the lowest states are too close to rank with confidence. One of them has opposed spins and no net moment, and the values are for another. The spins lie 7.5 Å or more apart and hardly couple, so they would be paramagnetic at all but the lowest temperatures.", "No state is clearly lower than this one, of those found from 15 collinear starts. The list's distances and energies, per Cu, are from rougher runs with fewer k-points, on the structure relaxed from parallel spins. With the full k-points, and relaxed only where that promised a gain, the best other state lies 0.2 meV per Cu lower. That is so slight that parallel spins are shown by convention. The list leaves out further states, from 0.0 up.", "Without a U, the gap in r²SCAN of a compound with moments on an open d shell can be several times too narrow."]}}